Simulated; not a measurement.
{"series": "N adatoms on bare faces of compounds and semiconductors", "what_changes": "the substrate", "about": "These values are gathered from the members' own records, and the series may have further members that aren't given here. A pair of members is compared in the methods that have both. The methods disagree on it if two put it in opposite orders, each by more than any stated margin, and it's otherwise too close to tell if one is within that margin. Signs are counted likewise. A percentage is null where the mean size is within the margin. Agreement between methods doesn't show that they're right.", "quantities": [{"quantity": "barrier for hopping, in the easiest direction, in eV", "methods_and_checks": ["Plane-wave PAW in the DFT code. Sites and paths were searched on a learned potential that was corrected to each member's first method, and were converged in every semilocal one, while any hybrid's values are single points. A barrier for hopping is the highest saddle on the lowest route that was found from the adatom's lowest site to a copy of it, less that site's energy. On flat faces, mostly of metals, r²SCAN+rVV10's barriers have a median error of 26% against 87 measurements, which misses our mark of 20%. Only 9 of them weren't on metals."], "members": [{"member": "bare AlN(10-10)", "note": "Its own record lists a doubt.", "r²SCAN+rVV10": 1.651, "rev-vdW-DF2": 1.777, "PBEsol": 2.101, "HSE06": 1.832}, {"member": "bare CoSi₂(111), ending in a Si–Co–Si trilayer", "r²SCAN+rVV10": 0.692, "rev-vdW-DF2": 0.582, "RPBE": 0.554}, {"member": "bare GaN(10-10)", "note": "Its own record lists a doubt, and the adatom is only metastable on the surface. A rearranged structure has an adsorption energy of -3.21 eV in r²SCAN+rVV10.", "r²SCAN+rVV10": 1.601, "rev-vdW-DF2": 2.152, "PBEsol": 2.271, "HSE06": 1.616}, {"member": "bare MgO(100)", "note": "Its own record lists a doubt.", "r²SCAN+rVV10": 0.751, "rev-vdW-DF2": 0.956, "PBEsol": 1.272, "HSE06": 0.862}, {"member": "bare NiAl(110)", "r²SCAN+rVV10": 1.502, "rev-vdW-DF2": 1.354, "RPBE": 1.247}, {"member": "bare NiSi(010), in the setting Pnma, whose b is the shortest axis", "note": "Its own record lists a doubt.", "r²SCAN+rVV10": 1.807, "rev-vdW-DF2": 1.577, "RPBE": 1.591}, {"member": "bare RuAl(110)", "note": "Its own record lists a doubt.", "rev-vdW-DF2": 1.183, "r²SCAN+rVV10": 1.282, "RPBE": 1.126}, {"member": "bare RuO₂(110)", "note": "Its own record lists a doubt, and the adatom is only metastable on the surface. A rearranged structure has an adsorption energy of -4.65 eV in rev-vdW-DF2.", "rev-vdW-DF2": 1.298, "r²SCAN+rVV10": 1.689, "RPBE": 1.643}, {"member": "bare Si(100), with buckled dimers (p(2×2))", "note": "Its own record lists a doubt, and the adatom is only metastable on the surface. A rearranged structure has an adsorption energy of -5.63 eV in r²SCAN+rVV10.", "r²SCAN+rVV10": 1.127, "rev-vdW-DF2": 0.846, "PBEsol": 0.916, "HSE06": 1.091}, {"member": "bare TaC(100)", "r²SCAN+rVV10": 1.391, "rev-vdW-DF2": 1.353, "RPBE": 1.418}, {"member": "bare TiC(100)", "r²SCAN+rVV10": 0.784, "rev-vdW-DF2": 0.726, "RPBE": 0.83}, {"member": "bare TiN(100)", "note": "Its own record lists a doubt.", "r²SCAN+rVV10": 0.664, "rev-vdW-DF2": 0.665, "RPBE": 0.661}, {"member": "bare TiN(111), ending in Ti", "note": "Its own record lists a doubt.", "rev-vdW-DF2": 0.821, "r²SCAN+rVV10": 0.835, "RPBE": 0.722}, {"member": "bare WC(0001), ending in W", "r²SCAN+rVV10": 1.01, "rev-vdW-DF2": 1.052, "RPBE": 0.982}, {"member": "bare ZrN(100)", "note": "Its own record lists a doubt.", "r²SCAN+rVV10": 0.678, "rev-vdW-DF2": 0.46, "RPBE": 0.581}, {"member": "bare tetragonal W₂N(001), of the β-Mo₂N type", "note": "Its own record lists a doubt, and the adatom is only metastable on the surface.", "rev-vdW-DF2": 0.742, "r²SCAN+rVV10": 0.674, "RPBE": 0.551}, {"member": "bare α-Al₂O₃(0001)", "note": "Its own record lists a doubt.", "r²SCAN+rVV10": 0.878, "rev-vdW-DF2": 1.177, "HSE06": 0.847}, {"member": "bare α-quartz SiO₂(0001), closed by siloxane bridges", "note": "Its own record lists a doubt, and the adatom is only metastable on the surface.", "r²SCAN+rVV10": 0.013, "rev-vdW-DF2": 0.011, "PBEsol": 0.0, "HSE06": 0.001}, {"member": "bare β-Mo₂N(001)", "note": "Its own record lists a doubt.", "rev-vdW-DF2": 1.335, "r²SCAN+rVV10": 1.167, "RPBE": 1.118}, {"member": "bare θ-TaN(0001), ending in Ta", "note": "Its own record lists a doubt.", "rev-vdW-DF2": 0.62, "r²SCAN+rVV10": 0.468, "RPBE": 0.554}], "agreement": {"margin": 0.02, "all methods": {"on_each_member's_sign": {"agree": 19, "disagree": 0, "too_close_to_tell": 1}, "on_each_pair's_order": {"agree": 158, "disagree": 24, "too_close_to_tell": 8}}, "rev-vdW-DF2 against r²SCAN+rVV10": {"on_each_member's_sign": {"agree": 19, "disagree": 0, "too_close_to_tell": 1}, "on_each_pair's_order": {"agree": 162, "disagree": 18, "too_close_to_tell": 10}, "mean_difference": 0.00115, "mean_absolute_difference_as_percent_of_the_mean_size": 15.5, "mean_absolute_difference_in_changes_between_members_as_percent_of_their_mean_size": 44.9}, "RPBE against r²SCAN+rVV10": {"on_each_member's_sign": {"agree": 14, "disagree": 0}, "on_each_pair's_order": {"agree": 79, "disagree": 4, "too_close_to_tell": 8}, "mean_difference": -0.0761, "mean_absolute_difference_as_percent_of_the_mean_size": 9.4, "mean_absolute_difference_in_changes_between_members_as_percent_of_their_mean_size": 23.4}, "HSE06 against r²SCAN+rVV10": {"on_each_member's_sign": {"agree": 5, "disagree": 0, "too_close_to_tell": 1}, "on_each_pair's_order": {"agree": 14, "disagree": 0, "too_close_to_tell": 1}, "mean_difference": 0.038, "mean_absolute_difference_as_percent_of_the_mean_size": 6.4, "mean_absolute_difference_in_changes_between_members_as_percent_of_their_mean_size": 14.0}, "PBEsol against r²SCAN+rVV10": {"on_each_member's_sign": {"agree": 4, "disagree": 0, "too_close_to_tell": 1}, "on_each_pair's_order": {"agree": 8, "disagree": 2}, "mean_difference": 0.283, "mean_absolute_difference_as_percent_of_the_mean_size": 36.3, "mean_absolute_difference_in_changes_between_members_as_percent_of_their_mean_size": 55.6}}}, {"quantity": "adsorption energy, in eV", "methods_and_checks": ["Plane-wave PAW in the DFT code. Sites and paths were searched on a learned potential that was corrected to each member's first method, and were converged in every semilocal one, while any hybrid's values are single points. An adsorption energy is from the clean slab and the free atom, and is negative where the atom binds. Against 26 measured adsorption energies of metal atoms, nearly all on metals, r²SCAN+rVV10's median error is 26% (0.53 eV; always guessing the measured median gives 15%), and it binds too strongly in 21. That misses our mark of 10%."], "members": [{"member": "bare AlN(10-10)", "note": "Its own record lists a doubt.", "r²SCAN+rVV10": -2.54, "rev-vdW-DF2": -2.802, "PBEsol": -3.108, "HSE06+D3(BJ)": -2.634}, {"member": "bare CoSi₂(111), ending in a Si–Co–Si trilayer", "r²SCAN+rVV10": -4.762, "rev-vdW-DF2": -4.926, "RPBE": -4.243}, {"member": "bare GaAs(110)", "note": "Its own record lists a doubt, and the adatom is only metastable on the surface. A rearranged structure has an adsorption energy of -3.24 eV in r²SCAN+rVV10.", "r²SCAN+rVV10": -2.642, "rev-vdW-DF2": -3.014, "PBEsol": -3.308, "HSE06+D3(BJ)": -2.576}, {"member": "bare GaN(10-10)", "note": "Its own record lists a doubt, and the adatom is only metastable on the surface. A rearranged structure has an adsorption energy of -3.21 eV in r²SCAN+rVV10.", "r²SCAN+rVV10": -2.281, "rev-vdW-DF2": -2.851, "PBEsol": -3.012, "HSE06+D3(BJ)": -2.197}, {"member": "bare Ge(100), with buckled dimers (p(2×2))", "note": "Its own record lists a doubt, and the adatom is only metastable on the surface.", "r²SCAN+rVV10": -3.716, "rev-vdW-DF2": -4.238, "PBEsol": -4.323, "HSE06+D3(BJ)": -3.571}, {"member": "bare InAs(110)", "note": "Its own record lists a doubt, and the adatom is only metastable on the surface. A rearranged structure has an adsorption energy of -2.78 eV in r²SCAN+rVV10.", "r²SCAN+rVV10": -2.353, "rev-vdW-DF2": -2.779, "PBEsol": -3.063, "HSE06+D3(BJ)": -2.281}, {"member": "bare InP(110)", "note": "Its own record lists a doubt, and the adatom is only metastable on the surface. A rearranged structure has an adsorption energy of -3.27 eV in r²SCAN+rVV10.", "r²SCAN+rVV10": -2.916, "rev-vdW-DF2": -3.322, "PBEsol": -3.629, "HSE06+D3(BJ)": -2.845}, {"member": "bare MgO(100)", "note": "Its own record lists a doubt.", "r²SCAN+rVV10": -0.924, "rev-vdW-DF2": -1.189, "PBEsol": -1.491, "HSE06+D3(BJ)": -0.986}, {"member": "bare NiAl(110)", "r²SCAN+rVV10": -5.338, "rev-vdW-DF2": -5.536, "RPBE": -4.883}, {"member": "bare NiSi(010), in the setting Pnma, whose b is the shortest axis", "note": "Its own record lists a doubt.", "r²SCAN+rVV10": -5.975, "rev-vdW-DF2": -6.173, "RPBE": -5.403}, {"member": "bare RuAl(110)", "note": "Its own record lists a doubt.", "rev-vdW-DF2": -6.035, "r²SCAN+rVV10": -5.784, "RPBE": -5.499}, {"member": "bare RuO₂(110)", "note": "Its own record lists a doubt, and the adatom is only metastable on the surface. A rearranged structure has an adsorption energy of -4.65 eV in rev-vdW-DF2.", "rev-vdW-DF2": -4.008, "r²SCAN+rVV10": -3.7, "RPBE": -3.804}, {"member": "bare Si(100), with buckled dimers (p(2×2))", "note": "Its own record lists a doubt, and the adatom is only metastable on the surface. A rearranged structure has an adsorption energy of -5.63 eV in r²SCAN+rVV10.", "r²SCAN+rVV10": -5.279, "rev-vdW-DF2": -5.526, "PBEsol": -5.917, "HSE06+D3(BJ)": -5.068}, {"member": "bare TaC(100)", "r²SCAN+rVV10": -5.096, "rev-vdW-DF2": -5.414, "RPBE": -5.01}, {"member": "bare TiC(100)", "r²SCAN+rVV10": -5.091, "rev-vdW-DF2": -5.474, "RPBE": -5.104}, {"member": "bare TiN(100)", "note": "Its own record lists a doubt.", "r²SCAN+rVV10": -3.851, "rev-vdW-DF2": -4.15, "RPBE": -3.671}, {"member": "bare TiN(111), ending in Ti", "note": "Its own record lists a doubt.", "rev-vdW-DF2": -7.927, "r²SCAN+rVV10": -7.65, "RPBE": -7.311}, {"member": "bare WC(0001), ending in W", "r²SCAN+rVV10": -6.957, "rev-vdW-DF2": -7.307, "RPBE": -6.684}, {"member": "bare ZrN(100)", "note": "Its own record lists a doubt.", "r²SCAN+rVV10": -4.439, "rev-vdW-DF2": -4.476, "RPBE": -4.163}, {"member": "bare anatase TiO₂(101)", "note": "Its own record lists a doubt.", "r²SCAN+rVV10": -2.062, "rev-vdW-DF2": -2.465, "PBEsol": -2.903, "HSE06+D3(BJ)": -2.092}, {"member": "bare monoclinic HfO₂(-111)", "note": "Its own record lists a doubt.", "r²SCAN+rVV10": -1.958, "rev-vdW-DF2": -2.318, "PBEsol": -2.765, "HSE06+D3(BJ)": -2.049}, {"member": "bare monoclinic ZrO₂(-111)", "note": "Its own record lists a doubt.", "r²SCAN+rVV10": -2.072, "rev-vdW-DF2": -2.451, "PBEsol": -2.895, "HSE06+D3(BJ)": -2.167}, {"member": "bare rutile TiO₂(110)", "note": "Its own record lists a doubt.", "r²SCAN+rVV10": -1.509, "rev-vdW-DF2": -1.951, "PBEsol": -2.424, "HSE06+D3(BJ)": -1.541}, {"member": "bare tetragonal W₂N(001), of the β-Mo₂N type", "note": "Its own record lists a doubt, and the adatom is only metastable on the surface.", "rev-vdW-DF2": -6.087, "r²SCAN+rVV10": -5.871, "RPBE": -5.548}, {"member": "bare wurtzite ZnO(10-10)", "note": "Its own record lists a doubt, and the adatom is only metastable on the surface. A rearranged structure has an adsorption energy of -1.81 eV in r²SCAN+rVV10.", "r²SCAN+rVV10": -1.3, "rev-vdW-DF2": -1.816, "PBEsol": -2.093, "HSE06+D3(BJ)": -1.267}, {"member": "bare α-Al₂O₃(0001)", "note": "Its own record lists a doubt.", "r²SCAN+rVV10": -0.989, "rev-vdW-DF2": -1.295, "PBEsol": -1.437, "HSE06+D3(BJ)": -0.955}, {"member": "bare α-quartz SiO₂(0001), closed by siloxane bridges", "note": "Its own record lists a doubt, and the adatom is only metastable on the surface.", "r²SCAN+rVV10": -0.074, "rev-vdW-DF2": -0.074, "PBEsol": -0.01, "HSE06+D3(BJ)": -0.079}, {"member": "bare β-Mo₂N(001)", "note": "Its own record lists a doubt.", "rev-vdW-DF2": -6.31, "r²SCAN+rVV10": -5.965, "RPBE": -5.708}, {"member": "bare β-Si₃N₄(0001)", "note": "Its own record lists a doubt.", "r²SCAN+rVV10": -3.555, "rev-vdW-DF2": -4.079, "PBEsol": -4.406, "HSE06+D3(BJ)": -3.521}, {"member": "bare θ-TaN(0001), ending in Ta", "note": "Its own record lists a doubt.", "rev-vdW-DF2": -7.919, "r²SCAN+rVV10": -7.728, "RPBE": -7.385}], "agreement": {"margin": 0.02, "all methods": {"on_each_member's_sign": {"agree": 29, "disagree": 0, "too_close_to_tell": 1}, "on_each_pair's_order": {"agree": 417, "disagree": 12, "too_close_to_tell": 6}}, "rev-vdW-DF2 against r²SCAN+rVV10": {"on_each_member's_sign": {"agree": 30, "disagree": 0}, "on_each_pair's_order": {"agree": 425, "disagree": 4, "too_close_to_tell": 6}, "mean_difference": -0.318, "mean_absolute_difference_as_percent_of_the_mean_size": 8.3, "mean_absolute_difference_in_changes_between_members_as_percent_of_their_mean_size": 6.3}, "PBEsol against r²SCAN+rVV10": {"on_each_member's_sign": {"agree": 15, "disagree": 0, "too_close_to_tell": 1}, "on_each_pair's_order": {"agree": 117, "disagree": 2, "too_close_to_tell": 1}, "mean_difference": -0.663, "mean_absolute_difference_as_percent_of_the_mean_size": 29.7, "mean_absolute_difference_in_changes_between_members_as_percent_of_their_mean_size": 16.3}, "HSE06+D3(BJ) against r²SCAN+rVV10": {"on_each_member's_sign": {"agree": 16, "disagree": 0}, "on_each_pair's_order": {"agree": 117, "disagree": 2, "too_close_to_tell": 1}, "mean_difference": 0.0213, "mean_absolute_difference_as_percent_of_the_mean_size": 3.2, "mean_absolute_difference_in_changes_between_members_as_percent_of_their_mean_size": 7.2}, "RPBE against r²SCAN+rVV10": {"on_each_member's_sign": {"agree": 14, "disagree": 0}, "on_each_pair's_order": {"agree": 84, "disagree": 5, "too_close_to_tell": 2}, "mean_difference": 0.271, "mean_absolute_difference_as_percent_of_the_mean_size": 5.1, "mean_absolute_difference_in_changes_between_members_as_percent_of_their_mean_size": 14.9}}}, {"quantity": "barrier for hopping, in any other direction, in eV", "methods_and_checks": ["Plane-wave PAW in the DFT code. Sites and paths were searched on a learned potential that was corrected to each member's first method, and were converged in every semilocal one, while any hybrid's values are single points. A barrier for hopping is the highest saddle on the lowest route that was found from the adatom's lowest site to a copy of it, less that site's energy. On flat faces, mostly of metals, r²SCAN+rVV10's barriers have a median error of 26% against 87 measurements, which misses our mark of 20%. Only 9 of them weren't on metals."], "members": [{"member": "bare NiSi(010), in the setting Pnma, whose b is the shortest axis", "note": "Its own record lists a doubt.", "r²SCAN+rVV10": 2.325, "rev-vdW-DF2": 2.131, "RPBE": 1.787}, {"member": "bare Si(100), with buckled dimers (p(2×2))", "note": "Its own record lists a doubt, and the adatom is only metastable on the surface. A rearranged structure has an adsorption energy of -5.63 eV in r²SCAN+rVV10.", "r²SCAN+rVV10": 1.511, "rev-vdW-DF2": 1.374, "PBEsol": 1.37, "HSE06": 1.509}, {"member": "bare anatase TiO₂(101)", "note": "Its own record lists a doubt.", "r²SCAN+rVV10": 2.641, "rev-vdW-DF2": 2.56, "PBEsol": 2.712, "HSE06": 2.873}, {"member": "bare tetragonal W₂N(001), of the β-Mo₂N type", "note": "Its own record lists a doubt, and the adatom is only metastable on the surface.", "rev-vdW-DF2": 1.12, "r²SCAN+rVV10": 1.115, "RPBE": 0.876}, {"member": "bare α-quartz SiO₂(0001), closed by siloxane bridges", "note": "Its own record lists a doubt, and the adatom is only metastable on the surface.", "r²SCAN+rVV10": 0.018, "rev-vdW-DF2": 0.016, "PBEsol": 0.005}, {"member": "bare β-Mo₂N(001)", "note": "Its own record lists a doubt.", "rev-vdW-DF2": 2.317, "r²SCAN+rVV10": 2.319, "RPBE": 2.219}], "agreement": {"margin": 0.02, "all methods": {"on_each_member's_sign": {"agree": 5, "disagree": 0, "too_close_to_tell": 1}, "on_each_pair's_order": {"agree": 14, "disagree": 0, "too_close_to_tell": 1}}, "rev-vdW-DF2 against r²SCAN+rVV10": {"on_each_member's_sign": {"agree": 5, "disagree": 0, "too_close_to_tell": 1}, "on_each_pair's_order": {"agree": 14, "disagree": 0, "too_close_to_tell": 1}, "mean_difference": -0.0685, "mean_absolute_difference_as_percent_of_the_mean_size": 4.2, "mean_absolute_difference_in_changes_between_members_as_percent_of_their_mean_size": 8.4}, "RPBE against r²SCAN+rVV10": {"on_each_member's_sign": {"agree": 3, "disagree": 0}, "on_each_pair's_order": {"agree": 2, "disagree": 0, "too_close_to_tell": 1}, "mean_difference": -0.292, "mean_absolute_difference_as_percent_of_the_mean_size": 15.2, "mean_absolute_difference_in_changes_between_members_as_percent_of_their_mean_size": 36.2}, "PBEsol against r²SCAN+rVV10": {"on_each_member's_sign": {"agree": 2, "disagree": 0, "too_close_to_tell": 1}, "on_each_pair's_order": {"agree": 3, "disagree": 0}, "mean_difference": -0.0277, "mean_absolute_difference_as_percent_of_the_mean_size": 5.4, "mean_absolute_difference_in_changes_between_members_as_percent_of_their_mean_size": 8.1}, "HSE06 against r²SCAN+rVV10": {"on_each_member's_sign": {"agree": 2, "disagree": 0}, "on_each_pair's_order": {"agree": 1, "disagree": 0}, "mean_difference": 0.115, "mean_absolute_difference_as_percent_of_the_mean_size": 5.6, "mean_absolute_difference_in_changes_between_members_as_percent_of_their_mean_size": 20.7}}}]}